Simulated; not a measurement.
{"formula": "AgPt2Se4", "space_group": "Fd-3m", "property": "relaxed structure and formation energy", "method": {"name": "r²SCAN", "program": "our DFT code", "known_error": "On compounds other than oxides and halides in our tests, it missed measured formation enthalpies by 0.06 eV per atom and volumes by 1.6% on average. Its competing phases and elements may have used any of our builds. Put on one zero, their energies agreed within 0.13 meV per atom in nine of ten, but about one magnetic run in fifty ended in another state."}, "notes": ["A learned potential took the relaxation's first steps, and DFT finished it. No distortion of lower symmetry was looked for, except any that an order of spins or orbitals brings, so the crystal may be unstable against one.", "The values with spin–orbit coupling rest on a further run, with no atom moved. All the others leave it out. In our tests on six compounds, our DFT code and VASP differed by 0.01 eV per atom on average in the coupling's effect on the formation energy.", "The hull is built from a list of measured and predicted phases of these elements, in the same method. Most of those were relaxed by a learned potential and then loosely by DFT, which in a few left the potential's cell as it was.", "In our tests the cohesive energies of 22 transition metals missed by 0.4 eV per atom on average, and a compound carries its elements' errors in proportion.", "The states at the Fermi level are averaged over about 0.1 eV.", "The formation energy is relative to fcc Ag, fcc Pt and trigonal Se.", "Our list of phases has no other structure of this formula, so none was compared."], "values": {"formation_energy_eV_per_atom": -0.332, "energy_above_hull_meV_per_atom": 61, "cohesive_energy_eV_per_atom": 3.81, "band_gap_eV": 0.0, "states_at_fermi_level_per_eV_per_atom": 0.63, "unenhanced_sommerfeld_coefficient_mJ_per_K2_per_mol_of_atoms": 1.47, "density_g_per_cm3": 8.65, "volume_Å3_per_atom": 22.31, "magnetic_order": "none", "formation_energy_with_spin_orbit_eV_per_atom": -0.322, "band_gap_with_spin_orbit_eV": 0.0, "states_at_fermi_level_with_spin_orbit_per_eV_per_atom": 0.64, "dimensions_of_bonding": 3, "is_polar": false, "nearest_neighbours_Å": {"Pt–Se": 2.54, "Ag–Se": 2.61}, "neighbours": {"Ag": "4 Se at 2.61 Å [AgSe₄ tetrahedron]", "Pt": "6 Se at 2.54 Å [PtSe₆ octahedron, angles 82 to 98°]", "Se": "3 Pt at 2.54 Å and 1 Ag at 2.61 Å"}, "shortest_distances_of_other_pairs_Å": {"Pt–Pt": 3.81}, "lowest_mixture_of_other_formulas": [{"formula": "PtSe2", "space_group": "P-3m1", "share_of_atoms": 0.857, "formation_energy_eV_per_atom": -0.458, "structure_is_from": "the Materials Project"}, {"formula": "Ag", "share_of_atoms": 0.143}], "energy_above_that_mixture_meV_per_atom": 61}, "structure": {"origin_choice": 2, "cell": {"a": 10.771}, "sites": [["Ag", "8a", 0.125, 0.125, 0.125], ["Pt", "16d", 0.5, 0.5, 0.5], ["Se", "32e", 0.2651, 0.2651, 0.2651]], "relaxed_in": "r²SCAN", "before_relaxation": {"source": "a calculated one from the Alexandria database", "space_group": "Fd-3m", "origin_choice": 2, "cell": {"a": 10.873}, "sites": [["Ag", "8a", 0.125, 0.125, 0.125], ["Pt", "16d", 0.5, 0.5, 0.5], ["Se", "32e", 0.2658, 0.2658, 0.2658]]}}, "notes_on_the_results": {"notes": ["Through its 4 Se, Ag shares corners with 12 Pt. Through its 6 Se, Pt shares edges with 6 Pt, and corners with 6 Ag.", "No lower state came from starting with parallel or opposed spins."]}, "run_times": {"relaxation_and_ground_state": ["The learned potential PET-MAD, first guess at the structure, which DFT may not use (14 atoms): 5 s on 4 vCPUs (AMD EPYC).", "Our DFT code, r²SCAN single point, 7 runs (14 atoms): from 12 s (128 k-points, light settings) to 30 s (7×7×7 k-mesh) on 4 vCPUs (Intel Xeon), summing to 2.5 min.", "Our DFT code, r²SCAN single point, 3 runs (spin-polarised, light settings): from 18 s (14 atoms, 5×5×5 k-mesh) to 48 s (28 atoms, 64 k-points) on 16 vCPUs (Intel Xeon), summing to 1.7 min.", "Our DFT code, r²SCAN relaxation (14 atoms, 5×5×5 k-mesh, 3 steps): 6 s on 16 vCPUs (Intel Xeon).", "Our DFT code, r²SCAN single point with band energies (14 atoms, 5×5×5 k-mesh, bands at 47 k-points): 11 s on 16 vCPUs (Intel Xeon).", "Our DFT code, r²SCAN single point with density of states (14 atoms, 4×4×4 k-mesh, 8×8×8 k-mesh for the density of states): 25 s on 4 vCPUs (Intel Xeon).", "Our DFT code, r²SCAN+SOC single point with density of states (14 atoms, 4×4×4 k-mesh, 8×8×8 k-mesh for the density of states): 33 s on 16 vCPUs (Intel Xeon).", "Together these used 52 vCPU-minutes."]}}